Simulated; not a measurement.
{"formula": "K3Ba2AmO6", "space_group": "C2/m", "property": "magnetic ground state among collinear orders", "method": {"name": "r²SCAN", "program": "dft", "known_error": "On compounds of Ce, Yb and the actinides in our tests, it told rightly whether a magnet has a net moment or is an antiferromagnet in 29 of 41, and gave moments to 30 of 43 that have no magnetic order."}, "notes": ["The moments are spins alone, and a site's is that within a sphere whose radius is about 0.4 of its atom's shortest bond.", "A label such as O1 counts that element's sites, in the structure's order.", "The values with spin–orbit coupling rest on a further run, with no atom moved and the spins started along c. All the others leave it out.", "Nearly all the compounds of Am from which the hull is built are copies of like elements' compounds, so a missing competing phase is likelier than usual.", "A partly filled 5f shell has several states in r²SCAN, and a calculation can end in one that is up to 0.1 eV per atom above the lowest, with another gap and another ranking of the magnetic orders. In our tests against measurement, r²SCAN bound trivalent americium too weakly, by about 0.8 eV for each Am atom, and tetravalent by 0.4. So it can make americium divalent where it really isn't.", "The moments on americium are the spins alone, without the orbital moment, which opposes the spin and is usually as large or larger. The real moments on americium, and their order, may be quite different, or they may vanish.", "r²SCAN puts the filled 5f levels of americium too high and the empty ones too low, so the real gap may be much wider than r²SCAN's, as it was by 1.5 to 2 eV in our tests of three dioxides.", "With spin–orbit coupling a gap in r²SCAN is usually too narrow, so it needn't be nearer the real one than the gap without."], "caution": "Some of these results are doubtful; see the notes after them.", "values": {"magnetic_order": "ferromagnetic", "kind_of_order_is_decided_in_this_method": false, "net_moment_μB_per_formula_unit": 4.0, "magnetisation_T": 0.2, "site_moments_μB": {"Am": 4.08, "O1": -0.1, "O2": -0.1}, "with_spin_orbit": {"sizes_of_spin_moments_μB": {"Am": 3.86}, "net_spin_moment_μB_per_formula_unit": 3.86}, "without_it_on_the_same_k_points": {"sizes_of_spin_moments_μB": {"Am": 4.08}, "net_spin_moment_μB_per_formula_unit": 4.0}, "list_of_orders": [{"order": "parallel spins", "energy_meV_per_magnetic_atom": 0}, {"order": "spins opposed in half of the Am–Am pairs at 6.54 Å and none at 6.56 Å", "energy_meV_per_magnetic_atom": 0.0}, {"order": "spins opposed in half of the Am–Am pairs at 6.54 Å and half at 6.56 Å", "energy_meV_per_magnetic_atom": 0.8}, {"order": "spins opposed in all of the Am–Am pairs at 6.54 Å and half at 6.56 Å", "energy_meV_per_magnetic_atom": 0.9}]}, "structure": {"cell": {"a": 6.543, "b": 11.375, "c": 6.544, "beta": 109.7}, "sites": [["K", "2a", 0, 0, 0], ["K", "4g", 0, 0.3426, 0], ["Ba", "4h", 0, 0.1674, 0.5], ["Am", "2d", 0, 0.5, 0.5], ["O", "4i", 0.2881, 0, 0.6928], ["O", "8j", 0.2033, 0.3626, 0.6987]], "relaxed_in": "r²SCAN", "starting_structure": "a guess, made by putting other elements into another crystal's structure, with its cell estimated from like compounds, by learned potentials and a fit to DFT's volumes"}, "ground_state": {"method": "r²SCAN", "program": "dft", "energy_above_hull_meV_per_atom": 0}, "notes_on_the_results": {"notes": ["By their coarse meshes of k-points, the list's energies can be several meV off.", "The lowest orders that were compared lie within 1 meV per magnetic atom of each other, so in this method the crystal would order only below about 10 K, if at all, unless other pairs of spins couple more strongly.", "The magnetic order is undecided, since the lowest states are too close to rank with confidence. One of them has opposed spins and no net moment, and the values are for another.", "This is the lowest state found from six collinear starts. The list's distances and energies, per Am, are from rougher runs with fewer k-points, on the structure relaxed from parallel spins. With the full k-points, and relaxed only where that promised a gain, the best other state lies within 0.1 meV per Am of it. The gap depends on the order: in r²SCAN and on the same k-points, another state, with opposed spins and no net moment, has a gap that is 0.10 eV wider. The list leaves out further states, from +0.9 up."]}}